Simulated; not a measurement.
{"formula": "Cs2HfF6", "space_group": "P-3m1", "property": "the optical frequencies, with the atoms that move in each", "method": {"name": "lattice dynamics at Γ, starting from the crystal as relaxed in RPBE", "program": "our DFT code", "run_in": "RPBE", "as_run": ["Our DFT code calculated the vibrations at Γ by perturbation theory in RPBE, for the relaxed crystal."], "in_general": "The harmonic frequencies at the zone centre of the primitive cell are calculated in the ground state's own method and magnetic order, for a metal or an insulator. They leave out the longitudinal shift, anharmonicity and the rest of the zone, so they can't show that a crystal is stable. Against 15 or more crystals' measurements, r²SCAN's and HSE06's highest frequency was typically 2 or 3% off, more if soft. Our DFT code gives the force constants, or VASP the forces on displaced atoms, from which our own scripts take them. The scripts impose the crystal's symmetry and the acoustic sum rule, and find the modes."}, "notes": ["Our DFT code calculated the vibrations at Γ by perturbation theory in RPBE, for the relaxed crystal."], "structure": {"cell": {"a": 6.713, "c": 5.485}, "sites": [["Cs", "2d", "1/3", "2/3", 0.3049], ["Hf", "1a", 0, 0, 0], ["F", "6i", 0.1456, 0.8544, 0.7928]], "relaxed_in": "RPBE", "starting_structure": "a measured one from the Crystallography Open Database"}, "values": {"lowest_optical_vibration_at_Γ_in_cm⁻¹": 24, "highest_vibration_at_Γ_without_the_longitudinal_shift_in_cm⁻¹": 539}, "notes_on_the_results": {"notes": ["Optical vibrations at Γ in cm⁻¹, each with the element that has the largest share of its kinetic energy: 24 (52% Cs), 27 (100% F), 35 (100% Cs), 45 (×2, 52% Cs), 47 (×2, 83% F), 51 (×2, 83% Cs), 124 (×2, 100% F), 133 (100% F), 174 (74% F), 195 (×2, 72% F), 226 (×2, 100% F), 235 (100% F), 426 (85% F), 428 (×2, 83% F), 434 (×2, 100% F), 539 (100% F). In a polar crystal these are the transverse frequencies.", "Each element's frequency in cm⁻¹, if one of its atoms moved in every primitive cell, all in step, with the other atoms held, as a root mean square over sites and directions: Cs 40, Hf 199 and F 281. The root mean square of all the frequencies at Γ, with the three acoustic ones as zero, is 239 cm⁻¹."]}, "run_times": {"this_calculation": ["Our DFT code, RPBE DFPT Γ-point phonons with their ground state (9 atoms, 60 k-points): 47 s on 4 vCPUs (AMD EPYC)."]}}